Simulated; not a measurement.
{"fragment": "SiF2N(CH3)2", "formula": "SiC2H6NF2", "face": "Ti₅Si₃(0001)", "about": "Part of a network of reactions for the thermal atomic layer deposition of Ti5Si3 on itself. The slab was cut from the crystal at rev-vdW-DF2's lattice (a = 7.444, c = 5.105 Å), and is 7.7 Å thick, with its lowest 53% of atoms held and Si and Ti outermost. In rev-vdW-DF2 it had the lowest surface energy of 13 endings of 3 low-index faces that aren't polar, each in its smallest cell, at chemical potentials midway between those of the film's equilibria with its two neighbouring solids. It's a magnet in rev-vdW-DF2, with up to 0.3 μB on an atom, and the learned potentials that proposed its structures take no spin. In rev-vdW-DF2's tests of this slab with Cl, CO and an adatom, a finer k-mesh than the energies' moved an energy of adsorption by up to 0.005 eV (0.2%), and more held layers by 0.08 eV (3.8%), where the percentages are of those energies' mean size. The moments lie in the slab's held underside, and the calculated crystal has none. They vary by a few μB a cell with the method and the k-mesh, at little cost in energy. r²SCAN+rVV10 would make the clean slab a stronger magnet, and 10 meV an atom lower than without spin, but that state isn't used.", "method": "Plane-wave PAW DFT. rev-vdW-DF2 made the structures and vibrations, from starts that learned potentials proposed, and r²SCAN+rVV10, optB88-vdW and RPBE are single points on those structures. optB88-vdW is close kin to rev-vdW-DF2, so their agreement shows little, and RPBE has no dispersion, so it binds large fragments too weakly. A star marks what is adsorbed. Each fragment is alone in its cell on a clean face, where a film that grows is crowded and rough. Energies are electronic, with no zero-point energy unless they say so. The slab is Ti54Si36, with its lowest 48 atoms held, in a cell of 1.44 nm² by 25 Å, with a dipole correction. Its k-mesh is 2×2 shifted for structures and 3×3 shifted for energies, which are extrapolated from a Gaussian smearing of 0.2 eV. Each energy had a search for lower electronic states. rev-vdW-DF2's also tested for a magnet, and the other methods have spin only where it found one. Free molecules and solids were relaxed in rev-vdW-DF2 too, in cells and meshes of their own, and each method has one cutoff for them and the slab. Atoms count as bonded within 1.22 times the sum of their covalent radii plus 0.1 Å, and hollows of different stacking aren't told apart. Wavenumbers are with the slab held still, so by the reduced mass the stretch of a bond to one of its atoms is too low, by up to about half where that atom is much the lighter.", "search": "The learned potential PET-MAD relaxed 112 starts, which were made by docking it at random sites. It then tried 96 changes to the lowest. Another learned potential relaxed 144 more starts. DFT relaxed 3 of the proposed structures.", "known_errors": ["Against 9 binding energies of H, O and small molecules on Ru, Rh and Ir, derived from measurements, the mean absolute error was 0.33 eV (29% of the mean size) in rev-vdW-DF2, 0.49 (43%) in r²SCAN+rVV10, 0.33 (29%) in optB88-vdW and 0.29 (25%) in RPBE. In rev-vdW-DF2, all of them were too strong. RPBE's error is mostly that of NH₃ and two alkanes, which it binds too weakly or not at all. In rev-vdW-DF2, 7 differences between them of over 0.2 eV (0.61 on average) were 25% off, and 100% had the right sign. So rev-vdW-DF2 missed our pass mark (0.2 eV and 25%, with differences under 50% off and 85% right in sign). Trends between faces are barely tested. No measured case had a halogen, a precursor or a large ligand, or was on Mo or a compound.", "A random 75 early fragments were searched again, about three times as hard and from another seed. In rev-vdW-DF2 that found a state over 0.1 eV lower (3% of a mean formation energy) in 6 of them, by at most 0.8 eV. The larger ones among them had had about 50 to 65 starts on PET-MAD, where later ones have 112."], "first_starts_that_became_something_else_on_PET-MAD": {"SiFN(CH3)2* + F*": 14}, "formation_energy_eV": {"reaction": "2 CH4(g) + NH3(g) + SiH4(g) + 2 HF(g) → SiF2N(CH3)2* + 5.5 H2(g)", "rev-vdW-DF2": -3.53, "r²SCAN+rVV10": -3.6, "optB88-vdW": -3.68, "RPBE": -1.57, "range": "2.11 eV, 68% of their mean size (0.15 eV without RPBE)", "signs": "agree"}, "in_rev-vdW-DF2": {"bonded": "N to 1 Ti; Si to 3 Ti; F to 1 Ti", "bonds_to_the_slab_Å": {"N5–Ti(s)": [2.3], "Si10–Ti(s)": [2.6, 2.66, 2.67], "F11–Ti(s)": [2.32]}, "own_bonds_Å": {"C1–N5": 1.48, "N5–C6": 1.49, "N5–Si10": 1.8, "Si10–F11": 1.68, "Si10–F12": 1.63}, "bader_charge_e": -0.75, "bader_charges_e": {"C1": 0.3, "N5": -1.43, "C6": 0.3, "Si10": 1.71, "F11": -0.87, "F12": -0.86}, "work_function_eV": {"clean": 4.54, "with_it": 4.33}, "d_band_centre_of_the_bonded_atoms_when_clean_eV": 0.95, "moment_of_the_cell_μB": {"clean": 2.07, "with_it": 3.05}, "largest_move_of_a_slab_atom_Å": 0.18, "wavenumbers_cm-1": "66 89 90 117 163 171 186 200 214 229 261 302 329 409 455 588 672 798 910 1016 1082 1097 1132 1219 1390 1418 1420 1435 1436 1453 2914 2917 2978 2982 3025 3027", "poses_and_their_eV_above_it_on_the_structures_mesh": [["N to 1 Ti; Si to 3 Ti; F to 1 Ti", 0.0], ["N to 1 Ti; Si to 3 Si and 3 Ti; F to 1 Ti", 0.88]], "structure_Å": "C1 0.00 0.00 2.94; H2 -0.87 0.52 2.51; H3 -0.17 -0.15 4.02; H4 0.89 0.64 2.80; N5 0.21 -1.31 2.27; C6 1.28 -2.04 3.00; H7 2.24 -1.51 2.87; H8 1.39 -3.05 2.59; H9 1.03 -2.11 4.07; Si10 -1.21 -2.27 1.76; F11 -2.56 -1.36 2.21; F12 -1.30 -3.52 2.80; Ti(s) 0.41 -1.32 -0.03; Ti(s) -1.25 -4.04 -0.24; Ti(s) -2.87 -1.34 -0.10"}, "doubts": ["Some of these results are doubtful; see the notes after them."], "notes_on_the_results": {"doubts": ["It has no spin in r²SCAN+rVV10, which would make the slab a stronger magnet. Its energy includes rev-vdW-DF2's change with spin less the clean slab's, of -0.02 eV.", "It had the program's warning on its electronic state: unconfirmed state."]}, "run_times": ["a search for a fragment's poses with the learned potential PET-MAD (102 atoms): 988 s on 16 vCPUs (AMD EPYC).", "relaxations with a learned potential, and not DFT (102 atoms): 26 s on one shared H100.", "rev-vdW-DF2 relaxation of a slab, 4 runs (90 to 102 atoms): 360 to 1,640 s each on 16 vCPUs (AMD EPYC, Intel Xeon).", "rev-vdW-DF2 single point on a slab, with a search for lower electronic states, 4 runs (90 to 102 atoms): 38 to 9,352 s each on 16 vCPUs (AMD EPYC, Intel Xeon).", "r²SCAN+rVV10 single point on a slab, with a search for lower electronic states, 2 runs (90 to 102 atoms): 334 to 403 s each on 16 vCPUs (Intel Xeon).", "optB88-vdW single point on a slab, with a search for lower electronic states (90 atoms): 889 s on 16 vCPUs (AMD EPYC).", "RPBE single point on a slab, with a search for lower electronic states (90 atoms): 1,175 s on 16 vCPUs (AMD EPYC).", "rev-vdW-DF2 single point on a slab, with a search for lower electronic states (102 atoms): 1,509 s on 32 vCPUs (Intel Xeon).", "rev-vdW-DF2 force constants of an adsorbate by finite differences in the DFT code, 2 runs (102 atoms): 1,157 to 4,173 s each on 16 vCPUs (AMD EPYC, Intel Xeon).", "optB88-vdW single point on a slab, with a search for lower electronic states (102 atoms): 339 s on 32 vCPUs (AMD EPYC).", "RPBE single point on a slab, with a search for lower electronic states (102 atoms): 470 s on 32 vCPUs (AMD EPYC)."]}